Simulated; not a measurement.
{"formula": "Nb2Ru3In", "space_group": "P4/mmm", "property": "Mössbauer parameters", "of": {"nucleus": "99Ru"}, "method": {"name": "r²SCAN", "program": "dft", "known_error": "In our tests its isomer shifts missed 11 measured ones by 0.06 mm/s on average, of a range of 1.9."}, "notes": ["The parameters are for atoms at rest. Velocities are for the γ ray of 89.4 keV. The coupling is eQVzz, for the excited level's tabulated quadrupole moment Q of +231 mb (Stone, IAEA, INDC(NDS)-0833, 2021). A site's number counts its element's sites in the structure's order.", "The hyperfine field rests on the calculated magnetic order, leaves out its orbital and dipolar parts, which can be as large, and isn't given as a value. In our tests on two oxides, with parallel spins, it was 0.9 and 2.9 times the measured one.", "The isomer shift is against Ru metal, from the density at the nucleus by a straight line that is fitted to the measured shifts of 11 sites. Four of those are complex ions, which we calculated in salts of our own choice. We haven't compared this nucleus's calculated couplings with measured ones.", "Spin–orbit coupling is left out, which can move the gradients at and beside In. In our tests it moved some heavy elements' by next to nothing, and Bi's in Bi₂Se₃ by over half.", "The gradients are those of the magnetic state, whose order, uneven filling of the orbitals or slight distortion can give a site a gradient or an asymmetry that the structure's symmetry forbids."], "caution": "The crystal's structure or ground state is in some doubt; see the notes after the results.", "values": {"sites": {"Ru1": {"isomer_shift_mm_per_s": 0.02, "quadrupole_coupling_mm_per_s": -0.3, "Vzz_1e21_V_per_m2": -3.86, "asymmetry": 0, "Vzz_axis": "along c (towards a neighbouring Ru)", "contact_hyperfine_field_T": null}, "Ru2": {"isomer_shift_mm_per_s": -0.33, "quadrupole_coupling_mm_per_s": -0.2, "Vzz_1e21_V_per_m2": -2.54, "asymmetry": 0, "Vzz_axis": "along c", "contact_hyperfine_field_T": null}}, "mean_isomer_shift_mm_per_s": -0.21}, "structure": {"cell": {"a": 3.185, "c": 9.479}, "sites": [["Nb", "2g", 0, 0, 0.1657], ["Ru", "1c", 0.5, 0.5, 0], ["Ru", "2h", 0.5, 0.5, 0.3192], ["In", "1b", 0, 0, 0.5]], "relaxed_in": "r²SCAN", "starting_structure": "a calculated one from the Alexandria database"}, "ground_state": {"method": "r²SCAN", "program": "dft", "energy_above_hull_meV_per_atom": 45, "magnetic_order": "antiferromagnetic", "kind_of_order_is_decided_in_this_method": false}, "notes_on_the_results": {"notes": ["At Ru1 the calculation gives a contact hyperfine field of size 2.0 T.", "At Ru2 the calculation gives a contact hyperfine field of size 2.2 T.", "By Löwdin's projections, Ru1's d orbitals hold 7.28 electrons, and dxy + dx²−y² − (dxz + dyz)/2 − dz² is +0.01, with z along the axis of Vzz; Ru2's d orbitals hold 7.45 electrons, and dxy + dx²−y² − (dxz + dyz)/2 − dz² is −0.04, with z along the axis of Vzz. These counts move charge from anions to cations, so they compare only between sites with like neighbours, and to about 0.03 electron. A positive imbalance makes Vzz more positive, but uneven p orbitals, which aren't counted, often outweigh it.", "The remaining notes are on the crystal's structure and ground state.", "The magnetic order is undecided, since the lowest states are too close to rank with confidence. DFT often gives a metal weak moments that the real one lacks, so this one's may not be real.", "The ground state leaves out spin–orbit coupling, which is strong on Ru, and can change or remove the moments, and with them the order and any gap."]}, "run_times": {"this_property": ["r²SCAN single point with electric field gradients, 2 runs (12 atoms, spin-polarised): 21 s (484 k-points) and 45 s (968 k-points) on 16 vCPUs (AMD EPYC).", "r²SCAN single point (12 atoms, 484 k-points, spin-polarised): 24 s on 16 vCPUs (AMD EPYC).", "Together these used 24 vCPU-minutes."]}}